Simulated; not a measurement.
{"formula": "K3AuSn4", "space_group": "Pmmn", "property": "band gap", "method": {"name": "HSE06, without phonons or spin–orbit coupling, but for the values that name the coupling", "program": "dft"}, "notes": ["The change that spin–orbit coupling makes to the gap is from HSE06 made self-consistent with it.", "Coordinates of k are in the reciprocal axes of the conventional cell."], "structure": {"origin_choice": 2, "cell": {"a": 6.995, "b": 12.625, "c": 6.582}, "sites": [["K", "2a", 0.25, 0.25, 0.0616], ["K", "4e", 0.25, 0.005, 0.6698], ["Au", "2b", 0.25, 0.75, 0.8142], ["Sn", "4e", 0.25, 0.6268, 0.1665], ["Sn", "4f", 0.5257, 0.25, 0.5391]], "relaxed_in": "r²SCAN", "starting_structure": "a calculated one from the Materials Project"}, "values": {"band_gap_eV": 0.79, "gap_type": "indirect", "valence_top_at": "zone-boundary point k = (0.5, 0.5, 0.5)", "conduction_bottom_at": "zone-boundary point k = (0.5, 0.5, 0)", "least_direct_gap_eV": 0.88, "least_direct_gap_at": "zone-boundary point k = (0.5, 0.5, 0)", "band_gap_with_spin_orbit_eV": 0.78, "least_direct_gap_with_spin_orbit_eV": 0.86}, "ground_state": {"method": "r²SCAN", "program": "dft", "energy_above_hull_meV_per_atom": 0, "band_gap_eV": 0.62, "band_gap_with_spin_orbit_eV": 0.6, "magnetic_order": "none"}, "notes_on_the_results": {"on_the_method": {"known_error": "In our tests on 27 semiconductors to which it gave under 1 eV, HSE06 missed the measured gap by 0.2 eV on average."}}, "run_times": {"this_property": ["HSE06 single point (16 atoms, 32 k-points): 39 s on 32 vCPUs (AMD EPYC).", "HSE06 single point with band energies (16 atoms, 8 k-points, bands at 2 k-points): 29 s on 16 vCPUs (AMD EPYC).", "HSE06+SOC single point with band energies (16 atoms, 8 k-points, bands at 2 k-points): 1.9 min on 32 vCPUs (AMD EPYC).", "Together these used 91 vCPU-minutes."]}}